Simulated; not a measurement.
{"property": "core-level binding energies and their shifts (XPS)", "surface": "bare Ge(100), with buckled dimers (p(2×2))", "species": "HfI4 (hafnium tetraiodide), adsorbed whole. Its Hf is bonded to 1 Ge of the surface; 3 of its I are each bonded to 1 Ge of the surface.", "structure_from": "r²SCAN+rVV10 in our DFT code relaxed it, after a search with a learned potential. It's the lowest structure found in which the adsorbate stays whole, and its reactions, which may lead lower, weren't searched for. In that functional it lies at -1.97 eV from the clean slab and the free adsorbate.", "series": ["Core levels after adsorption of compounds of Hf on bare Ge(100), with buckled dimers (p(2×2)), changing the ligands", "Core levels after adsorption of the compounds MI4 on bare Ge(100), with buckled dimers (p(2×2)), changing the central atom M"], "slab": "The slab was cut from the bulk crystal, with 7 atomic layers and an H-capped back. The lowest 2 layers and their H are held. Here its cell has 56 Ge, 16 H, Hf and 4 I in all, on 1.28 nm², which makes 0.78 of the added species per nm². The p(2×2) buckling stands in for the real face's closely related c(4×2).", "definition": "A binding energy is the energy that takes one electron out of that atom's core shell, with the other electrons relaxed and the nuclei held, as in the main line of an X-ray photoelectron spectrum (XPS). It counts from the clean face's vacuum level, with the substrate's own lines held where they are on the clean face, as spectra are aligned in practice. A measured spectrum counts from the sample's Fermi level, and so lies several eV lower, so it's the distances between the lines here, the substrate's included, that compare with one. A shift is this line less the other, so that a positive one is a higher binding energy. Its initial-state part is the change in the depth of the shell's Kohn–Sham level without a hole, and its final-state part is the rest, which is negative where the hole is better screened. Satellites, multiplets and vibrations are left out.", "method": "Plane-wave PAW DFT in VASP 6.6.1, in r²SCAN, HSE06 and PBEsol, all on that one structure, with a cutoff of 450 eV, real-space projectors, Gaussian smearing of 0.05 eV, a shifted 2×2 mesh, and the Coulomb kernel cut off across the vacuum. The PAW files are Ge_d, H, Hf_sv_GW and I. Each energy is the difference of two self-consistent total energies, with and without the hole (ΔSCF). The hole is spherical and has no spin, and the rest of the core is frozen. The runs have no spin. The electron leaves the slab. Our own classical correction turns the thin slab, with a hole in every cell, into a thick solid with one hole. It treats the hole as a charge in a layered dielectric (after Komsa and Pasquarello, Phys. Rev. Lett. 110, 095505, 2013), whose permittivity is the slab's own answer to a field in r²SCAN. With a hole the bands' fillings are held, with few or no empty bands, so VASP's warnings of too few bands and of their order are expected. The energy is minimised until a step gains under 3 meV, or for at most 16 steps (twice, if those still gain over 30), in PBEsol from the ground state's orbitals, and then in each other functional from the last one's. That aims at the state which grows out of the ground state, though where the hole pulls an empty level down, electrons can drift into it. Ge's 3d shell is in the valence, so a hole in its 3p shell stands in for one in 3d. HSE06 took one point of that mesh, plus r²SCAN's change from there to the whole mesh. Charges are Bader's, from critic2, and count the hole's own. They're only a rough guide to a shift, since a hole makes its atom's basin swell, and the border between two atoms of one element moves easily. So a species' gain of Bader electrons overstates what the hole draws from the slab, most of all where its atom is bonded to the surface. A bond here is a distance within about 0.4 Å of the sum of two covalent radii.", "scale": "The calculation gives only differences, so each functional is made to match one measured line of each element, which no shift depends on: Hf 4f7/2 at 14.2 eV from the Fermi level in hafnium (as given by the X-Ray Data Booklet), with HSE06 made to match r²SCAN on HfCl4 gas instead; I 3d5/2 at 627.56 eV in HI gas (as given by Beach, 1985); Ge 3d5/2 at 36.85 eV in GeH4 gas (our estimate from the unresolved doublet's 36.9 eV in Perry and Jolly, 1973, on a later calibration). ", "known_errors": "Our lab check was on bare and ended faces of Si, Ge, diamond and SiC, small organic molecules on Si and Ge, and bare III–V faces. r²SCAN missed 31 measured shifts between two lines of one element in one sample by 0.12 eV on average, or 25% of their mean size (HSE06 by 0.12 eV and PBEsol by 0.14 eV), and by 0.6 at most, and had the right sign in 24 of the 25 of 0.2 eV or more. It missed 6 distances between lines of unlike elements by 0.17 eV on average, or 0.06% (HSE06 by 0.16 eV and PBEsol by 0.24 eV), and by 0.3 at most. In a change of those from one species or surface to another it missed by 0.23 eV, or 25% of the changes' mean size. That met our own marks. It had no case like this one, with such a species on this sort of substrate, so these values' errors may be larger. A transition metal's own line in a compound is less sure: r²SCAN missed 6 measured shifts of Ti, Cr, Fe and Co between gases by 0.45 eV on average, or 18% (HSE06 by 0.30 eV). The scale of Hf is set in a metallic crystal, and carries over to other materials less well. On such scales r²SCAN's binding energies of gases were off from measurements by -0.1 to +0.1 eV for Sn, -1.2 to -0.3 eV for Ti, -1.1 to -0.3 eV for Cr, +0.3 to +0.4 eV for Fe and +0.2 to +0.9 eV for Co (at most 0.3%), and no other element was tested. A distance between such a line and another element's has that error too, and shifts between like compounds should be surer. On the molecules by which we chose the PAW files, r²SCAN's shifts differed on average from those of all-electron PySCF, whose whole core relaxes, by 0.04 eV for Hf (2%; 3 molecules; 0.25 eV in the final-state part alone), 0.05 eV for I (1%; 3 molecules; 0.32 eV in the final-state part alone) and 0.04 eV for Ge (1%; 5 molecules; 0.10 eV in the final-state part alone). In tests on a few insulators and semiconductors, a line moved by 0.03 eV on average and 0.16 at most with the holes twice as far apart, at the same coverage (21 holes, in PBEsol); by 0.03 eV on average and 0.10 at most with a thicker slab (9 holes, in PBEsol); by 0.01 eV on average and 0.08 at most with a finer k-mesh (15 holes, in PBEsol); by 0.03 eV on average and 0.13 at most with a cutoff of 600 eV and exact projectors (9 holes, in r²SCAN). No shift of a surface species from a free molecule was checked against measurements, and such a one also has the error of the face's vacuum level. The lines are for this coverage, and include the field of the species in the other cells. In three PBEsol tests outside metals, a quarter of the coverage moved a line by 0.14 to 0.37 eV, or 14 to 27% of the species' change to the vacuum level. A line also depends on its structure: bonds 0.02 Å shorter moved one molecule's Hf 4f by 0.22 eV.", "substrate": {"about": "Its own lines are of a hole on one atom near the clean slab's middle, which is only 4 Å under its outermost atoms, moved by their initial-state shifts to the mean of that element's atoms there.", "binding_energy_eV": {"Ge 3d5/2": {"r²SCAN": 33.8, "HSE06": 33.82, "PBEsol": 33.82}}, "standard_deviation_of_those_atoms'_levels_in_r²SCAN_eV": {"Ge": 0.07}, "electronic_permittivity_in_the_slab's_middle_in_r²SCAN": 16.3, "change_of_the_vacuum_level_from_the_clean_face's_in_r²SCAN_eV": -0.11}, "lines": [{"line": "Hf 4f7/2", "atom": "Hf1", "which_is": "Hf in HfI4, bonded to 4 I, and to Ge of the surface", "atoms_like_it_with_itself": 1, "bond_lengths_ang": {"I": [2.71, 2.75, 2.86, 2.86], "surface Ge": [2.65]}, "height_over_the_clean_face's_outermost_heavy_atom_ang": 2.2, "doubt": "Its energy was slow to settle, probably as electrons drifted into a level that the hole pulls down. So every functional's value may include some or all of that transfer, and a measured line may be split, or lie higher. ", "binding_energy_eV": {"r²SCAN": 21.5, "HSE06": 21.52, "PBEsol": 21.11}, "shifts": [{"from": "free HfI4's Hf bonded to 4 I", "eV": {"r²SCAN": -1.8, "HSE06": -1.82, "PBEsol": -1.84}, "initial-state_part_in_r²SCAN_eV": 0.24, "final-state_part_in_r²SCAN_eV": -2.04}], "in_r²SCAN": {"bader_charge_without_and_with_the_hole_e": [1.85, 1.48], "species'_gain_of_bader_electrons_with_the_hole": 0.68, "correction_for_the_hole's_images_already_included_eV": 2.62}}, {"line": "I 3d5/2", "atom": "I2", "which_is": "I in HfI4, bonded to Hf, and to Ge of the surface", "atoms_like_it_with_itself": 2, "bond_lengths_ang": {"Hf": [2.86], "surface Ge": [2.92]}, "height_over_the_clean_face's_outermost_heavy_atom_ang": 2.0, "binding_energy_eV": {"r²SCAN": 624.75, "HSE06": 624.74, "PBEsol": 624.7}, "shifts": [{"from": "free HfI4's I bonded to Hf", "eV": {"r²SCAN": -1.55, "HSE06": -1.6, "PBEsol": -1.62}, "initial-state_part_in_r²SCAN_eV": 0.46, "final-state_part_in_r²SCAN_eV": -2.01}], "in_r²SCAN": {"bader_charge_without_and_with_the_hole_e": [-0.45, 0.06], "species'_gain_of_bader_electrons_with_the_hole": 0.33, "correction_for_the_hole's_images_already_included_eV": 2.62}}, {"line": "I 3d5/2", "atom": "I3", "which_is": "I in HfI4, bonded to Hf, and to Ge of the surface", "atoms_like_it_with_itself": 1, "bond_lengths_ang": {"Hf": [2.75], "surface Ge": [2.9]}, "height_over_the_clean_face's_outermost_heavy_atom_ang": 2.1, "binding_energy_eV": {"r²SCAN": 625.34, "HSE06": 625.34, "PBEsol": 625.24}, "shifts": [{"from": "free HfI4's I bonded to Hf", "eV": {"r²SCAN": -0.96, "HSE06": -1.0, "PBEsol": -1.08}, "initial-state_part_in_r²SCAN_eV": 1.0, "final-state_part_in_r²SCAN_eV": -1.96}], "in_r²SCAN": {"bader_charge_without_and_with_the_hole_e": [-0.41, 0.09], "species'_gain_of_bader_electrons_with_the_hole": 0.35, "correction_for_the_hole's_images_already_included_eV": 2.62}}, {"line": "I 3d5/2", "atom": "I4", "which_is": "I in HfI4, bonded to Hf", "atoms_like_it_with_itself": 1, "bond_lengths_ang": {"Hf": [2.71]}, "height_over_the_clean_face's_outermost_heavy_atom_ang": 4.7, "doubt": "Its energy was slow to settle, probably as electrons drifted into a level that the hole pulls down. So every functional's value may include some or all of that transfer, and a measured line may be split, or lie higher. The hole draws much of an electron from the slab, although it lies over 4 Å above the surface. That state may be weak in a spectrum, whose main line would then lie higher.", "binding_energy_eV": {"r²SCAN": 624.55, "HSE06": 624.55, "PBEsol": 624.51}, "shifts": [{"from": "free HfI4's I bonded to Hf", "eV": {"r²SCAN": -1.75, "HSE06": -1.79, "PBEsol": -1.81}, "initial-state_part_in_r²SCAN_eV": -0.04, "final-state_part_in_r²SCAN_eV": -1.71}], "in_r²SCAN": {"bader_charge_without_and_with_the_hole_e": [-0.49, 0.11], "species'_gain_of_bader_electrons_with_the_hole": 0.45, "correction_for_the_hole's_images_already_included_eV": 2.93}}, {"line": "Ge 3d5/2", "atom": "Ge5", "which_is": "surface Ge bonded to 3 Ge, and to I of the species", "atoms_like_it_with_itself": 3, "bond_lengths_ang": {"Ge": [2.46, 2.5, 2.57], "species I": [2.92]}, "height_over_the_clean_face's_outermost_heavy_atom_ang": -0.6, "binding_energy_eV": {"r²SCAN": 34.04, "HSE06": 34.18, "PBEsol": 34.01}, "shifts": [{"from": "the substrate's own line", "eV": {"r²SCAN": 0.25, "HSE06": 0.36, "PBEsol": 0.19}, "initial-state_part_in_r²SCAN_eV": 0.33, "final-state_part_in_r²SCAN_eV": -0.08}], "in_r²SCAN": {"bader_charge_without_and_with_the_hole_e": [0.12, -0.16], "range_of_the_like_atoms'_initial-state_shifts_from_this_one_eV": [0.0, 0.22], "correction_for_the_hole's_images_already_included_eV": 2.46}}, {"line": "Ge 3d5/2", "atom": "Ge6", "which_is": "surface Ge bonded to 3 Ge, and to Hf of the species", "atoms_like_it_with_itself": 1, "bond_lengths_ang": {"Ge": [2.44, 2.44, 2.6], "species Hf": [2.65]}, "height_over_the_clean_face's_outermost_heavy_atom_ang": -0.5, "binding_energy_eV": {"r²SCAN": 33.55, "HSE06": 33.62, "PBEsol": 33.57}, "shifts": [{"from": "the substrate's own line", "eV": {"r²SCAN": -0.25, "HSE06": -0.2, "PBEsol": -0.25}, "initial-state_part_in_r²SCAN_eV": -0.23, "final-state_part_in_r²SCAN_eV": -0.02}], "in_r²SCAN": {"bader_charge_without_and_with_the_hole_e": [-0.3, -0.57], "correction_for_the_hole's_images_already_included_eV": 2.47}}], "agreement_of_the_functionals": {"shifts_whose_sign_they_agree_on": 6, "shifts_whose_sign_they_disagree_on": 0, "their_mean_span": "0.09 eV, or 8% of the shifts' mean size"}, "clean_face's_top_atoms'_binding_energies_in_r²SCAN_eV": ["Ge bonded to 3 Ge, 0.0 Å deep: 33.29", "Ge bonded to 4 Ge, 1.6 Å deep: 33.65", "Ge bonded to 3 Ge, 0.8 Å deep: 33.86"], "structure": {"about": "In Å, with z along the outward normal. The atoms with lines are numbered, and the rest of the species and the slab's nearest atoms follow.", "cell_ang": [[11.313, 0.0, 0.0], [0.0, 11.313, 0.0], [0.0, 0.0, 25.0]], "atoms": ["Hf1 0.00 0.00 0.00", "I2 1.47 2.45 -0.13", "I3 1.94 -1.95 -0.03", "I4 -0.72 0.72 2.52", "Ge5 2.75 2.82 -2.73", "Ge6 -0.35 0.35 -2.61", "I -2.45 -1.47 -0.13", "Ge 0.76 2.05 -3.95", "Ge -2.05 -0.76 -3.95", "Ge 3.64 4.96 -3.66", "Ge 4.55 1.09 -2.10", "Ge 1.48 -1.48 -2.85", "Ge -2.82 -2.75 -2.73", "Ge 4.90 3.54 -5.28", "Ge 2.13 0.68 -5.42", "Ge 3.55 -0.49 -3.78"]}, "run_times": ["the ground state of a slab in VASP, in PBEsol and then r²SCAN, with its answer to a field (77 atoms): 1,263 s on 16 vCPUs (AMD EPYC).", "the ground state of a slab in VASP, in PBEsol and then r²SCAN and then HSE06 (77 atoms): 3,307 s on 16 vCPUs (AMD EPYC).", "a core hole of a slab in VASP, in PBEsol and then r²SCAN, 6 runs (77 atoms): 701 to 917 s each on 16 vCPUs (AMD EPYC, Intel Xeon).", "a core hole of a slab in VASP, in PBEsol and then r²SCAN and then HSE06, 6 runs (77 atoms): 2,006 to 2,948 s each on 16 vCPUs (AMD EPYC, Intel Xeon)."]}